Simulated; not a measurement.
{"formula": "Sr2VWO6", "space_group": "Fm-3m", "property": "lattice thermal conductivity", "of": {"temperature_K": 300}, "method": {"name": "harmonic phonons by finite displacements in r²SCAN+U", "program": "Our DFT code for the forces and phonopy 4.13 for the interpolation, with our own scripts for the force constants and sums", "known_error": "In our tests of r²SCAN, 11 of 136 crystals with a measured structure had an imaginary mode, and in 7 crystals whose lowest mode was at 20i to 73i cm⁻¹, VASP's lay within 9 cm⁻¹ of it."}, "notes": ["Its magnetic state has less symmetry than its space group, as has any distortion that comes with it, which can split modes, and where it makes two kinds of one named point, the softer is listed.", "The values leave out spin–orbit coupling.", "The remaining notes are on the crystal's structure and ground state.", "In our tests on oxides, the gap in r²SCAN with a U missed measured ones by 0.5 eV on average, and was about as often too wide as too narrow.", "r²SCAN+U can choose the wrong magnetic order, or give one to a crystal that really has none."], "caution": "Some of these results are doubtful; see the notes after them.", "values": {"conductivity_W_per_m_K": null}, "structure": {"cell": {"a": 7.925}, "sites": [["Sr", "8c", 0.25, 0.25, 0.25], ["V", "4a", 0, 0, 0], ["W", "4b", 0.5, 0.5, 0.5], ["O", "24e", 0.2569, 0, 0]], "relaxed_in": "r²SCAN+U (U = 1 eV on V and 3 eV on W)", "starting_structure": "a calculated one from the Materials Project"}, "ground_state": {"method": "r²SCAN+U", "program": "our DFT code", "energy_above_hull_meV_per_atom": 0, "magnetic_order": "antiferromagnetic"}, "notes_on_the_results": {"notes": ["No conductivity was calculated, since the Boltzmann equation needs every phonon to be real.", "There are imaginary modes at 3 of the 4 wavevectors that were calculated. The lowest calculated mode is 100i cm⁻¹ at Γ. It has 100% of its kinetic energy on O. O moves furthest. So the crystal would distort at 0 K, unless zero-point motion prevents it. Heat can make such a structure stable, which harmonic phonons can't show.", "The remaining notes are on the crystal's structure and ground state.", "The lowest calculated mixture of competing phases rests on the fitted energy of W, with which that metal's compounds are usually off by 0.1 eV for each of its atoms, and seldom by over 0.3. Alloys and other metal-rich compounds of W are left out in r²SCAN+U, and one of them might lower the mixture."]}, "run_times": {"this_property": ["Our DFT code, r²SCAN+U single point, 30 runs (spin-polarised): from 22 s (20 atoms, 256 k-points) to 3.9 min (40 atoms, 128 k-points) on 16 vCPUs (Intel Xeon), summing to 63 min.", "Our DFT code, PBEsol+U single point, 3 runs (20 atoms, spin-polarised): from 24 s (36 k-points) to 52 s (256 k-points) on 4 vCPUs (Intel Xeon), summing to 1.7 min.", "Our DFT code, PBEsol+U relaxation (20 atoms, 72 k-points, spin-polarised, 5 steps): 31 s on 16 vCPUs (Intel Xeon).", "Our DFT code, PBEsol+U single point with band energies, 2 runs (20 atoms, 150 k-points, spin-polarised): 15 s (bands at 35 k-points) and 20 s (bands at 80 k-points) on 16 vCPUs (Intel Xeon).", "Our DFT code, PBEsol+U single point with band energies (20 atoms, 150 k-points, bands at 7 k-points, spin-polarised): 27 s on 4 vCPUs (Intel Xeon).", "Our DFT code, PBEsol+U DFPT permittivity and Born charges with their ground state (20 atoms, 96 k-points, 1,440-point k-mesh for the field's response in a reduced basis, spin-polarised): 5.4 min on 16 vCPUs (Intel Xeon).", "phonopy, phonon spectrum and thermal properties from given force constants (10 atoms): 4 s on 4 vCPUs (AMD EPYC).", "phonopy, phonon density of states from given force constants (10 atoms): 3 s on 4 vCPUs (AMD EPYC).", "Together these used 19 vCPU-hours."]}}